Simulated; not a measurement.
{"formula": "HgUBr6", "space_group": "P-1", "property": "Bader charges", "method": {"name": "r²SCAN+U (U = 1 eV on uranium), with Bader's analysis of the density", "program": "our DFT code", "known_error": "In our tests on over 100 crystals, our DFT code's and VASP's mean charges of an element differed by 0.01 e in the median, and by about 0.3 e at most, in perchlorates, where our DFT code's match a calculation with all the electrons."}, "notes": ["Sites are numbered by element in the order of the structure's list, and are given only where an element's atoms differ by 0.05 e or more.", "A Bader charge is not an oxidation state: in a salt it's usually smaller, and in an alloy it also counts how the atoms share the space.", "Our own script averages the atoms' charges, and gives any maximum of the density on a bond between two like atoms of a non-metal or metalloid to those atoms.", "The values leave out spin–orbit coupling.", "The remaining notes are on the crystal's structure and ground state.", "The ground state's moments on uranium are the spins alone, without the orbital moments that spin–orbit coupling brings. The real moments on uranium, and their order, may be quite different, or they may vanish.", "An order of f orbitals can distort a crystal far more here than it really does.", "In our tests on UO₂, CeO₂ and CeF₃, the gap in r²SCAN+U was about 1 to 3 eV too narrow (against the measured gaps in Chen and Kaltsoyannis, J. Phys. Chem. C 126, 11426, 2022; Lukens et al., Chemical Science, 2023; and Itoh et al., Journal of Luminescence, 2009).", "With spin–orbit coupling a gap in r²SCAN+U is usually too narrow, so it needn't be nearer the real one than the gap without.", "r²SCAN+U can choose the wrong magnetic order, or give one to a crystal that really has none."], "caution": "The crystal's structure or ground state is in some doubt; see the notes after the results.", "values": {"mean_charges_e": {"Hg": 0.79, "U": 2.25, "Br": -0.51}, "charges_of_unlike_sites_e": {"Br1": -0.44, "Br2": -0.54, "Br3": -0.54}, "mean_basin_volumes_Å3": {"Hg": 22.8, "U": 20.5, "Br": 37.9}}, "structure": {"cell": {"a": 6.785, "b": 7.021, "c": 7.371, "alpha": 93.69, "beta": 112.77, "gamma": 118.13}, "sites": [["Hg", "1a", 0, 0, 0], ["U", "1g", 0, 0.5, 0.5], ["Br", "2i", 0.17, 0.9342, 0.76], ["Br", "2i", 0.1796, 0.7383, 0.2596], ["Br", "2i", 0.4697, 0.5754, 0.743]], "relaxed_in": "r²SCAN+U (U = 1 eV on uranium)", "starting_structure": "a calculated one from the Alexandria database"}, "ground_state": {"method": "r²SCAN+U", "program": "our DFT code", "energy_above_hull_meV_per_atom": 49, "magnetic_order": "antiferromagnetic", "kind_of_order_is_decided_in_this_method": false}, "notes_on_the_results": {"notes": ["The remaining notes are on the crystal's structure and ground state.", "The crystal's relaxation began in space group R-3 with 8 atoms in the primitive cell, and didn't keep that symmetry.", "The magnetic order is undecided, since the orders that were compared may have ended in different structures or states.", "Against the structure on which the magnetic orders were first compared, the lowest one's relaxation strains the crystal by up to 6.1% and shifts atoms by up to 0.17 Å."]}, "run_times": {"this_property": ["Our DFT code, r²SCAN+U single point with Bader charges (16 atoms, 80 k-points, spin-polarised): 78 s on 16 vCPUs (Intel Xeon)."]}}